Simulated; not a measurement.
{"formula": "C2H6N8O3", "space_group": "P-1", "property": "electric field gradients and quadrupole couplings", "method": {"name": "r²SCAN+rVV10", "program": "dft", "known_error": "In our tests on 74 crystals, 83 quadrupole couplings of various elements lay typically 10% from the measured ones, and within 25% four times in five, though small ones can be far off."}, "notes": ["The gradients are for atoms at rest. Vzz is the tensor's principal value of largest size. A coupling is the size of eQVzz/h, for the isotope's tabulated quadrupole moment Q (Stone, IAEA, INDC(NDS)-0833, 2021). A site's number counts its element's sites in the structure's order.", "Our tests had no ²H, and no ¹⁴N in a molecule. Where water or a CH₃, NH₃ or NH₄ group turns, a measured coupling is an average, and can be far smaller.", "The remaining notes are on the crystal's structure and ground state.", "In a crystal of molecules, the gap in r²SCAN+rVV10 was typically 35 to 45% narrower than by G₀W₀ in our tests."], "caution": "Some of these results are doubtful; see the notes after them.", "values": {"sites": {"C1": {"Vzz_1e21_V_per_m2": 1.31, "asymmetry": 0.25}, "C2": {"Vzz_1e21_V_per_m2": 2.85, "asymmetry": 0.05}, "H1": {"Vzz_1e21_V_per_m2": 3.26, "asymmetry": 0.19, "isotope": "2H", "quadrupole_coupling_size_MHz": 0.226, "highest_NQR_line_MHz": 0.18}, "H2": {"Vzz_1e21_V_per_m2": 3.48, "asymmetry": 0.18, "isotope": "2H", "quadrupole_coupling_size_MHz": 0.241, "highest_NQR_line_MHz": 0.191}, "H3": {"Vzz_1e21_V_per_m2": 3.36, "asymmetry": 0.19, "isotope": "2H", "quadrupole_coupling_size_MHz": 0.232, "highest_NQR_line_MHz": 0.185}, "H4": {"Vzz_1e21_V_per_m2": 3.5, "asymmetry": 0.19, "isotope": "2H", "quadrupole_coupling_size_MHz": 0.242, "highest_NQR_line_MHz": 0.193}, "H5": {"Vzz_1e21_V_per_m2": 3.34, "asymmetry": 0.19, "isotope": "2H", "quadrupole_coupling_size_MHz": 0.231, "highest_NQR_line_MHz": 0.184}, "H6": {"Vzz_1e21_V_per_m2": 3.3, "asymmetry": 0.19, "isotope": "2H", "quadrupole_coupling_size_MHz": 0.228, "highest_NQR_line_MHz": 0.182}, "O1": {"Vzz_1e21_V_per_m2": -22.1, "asymmetry": 0.67, "isotope": "17O", "quadrupole_coupling_size_MHz": 13.7, "highest_NQR_line_MHz": 3.82}, "O2": {"Vzz_1e21_V_per_m2": 24.4, "asymmetry": 0.34, "isotope": "17O", "quadrupole_coupling_size_MHz": 15.1, "highest_NQR_line_MHz": 4.42}, "O3": {"Vzz_1e21_V_per_m2": -21.4, "asymmetry": 0.77, "isotope": "17O", "quadrupole_coupling_size_MHz": 13.3, "highest_NQR_line_MHz": 3.64}, "N1": {"Vzz_1e21_V_per_m2": -8.06, "asymmetry": 0.36, "Vzz_axis": "at 82° to the line to its nearest atom, an H", "isotope": "14N", "quadrupole_coupling_size_MHz": 3.98, "highest_NQR_line_MHz": 3.34}, "N2": {"Vzz_1e21_V_per_m2": 8.47, "asymmetry": 0.7, "Vzz_axis": "at 44° to its shortest bond (to N)", "isotope": "14N", "quadrupole_coupling_size_MHz": 4.18, "highest_NQR_line_MHz": 3.87}, "N3": {"Vzz_1e21_V_per_m2": -8.85, "asymmetry": 0.34, "Vzz_axis": "at 41° to its shortest bond (to C)", "isotope": "14N", "quadrupole_coupling_size_MHz": 4.37, "highest_NQR_line_MHz": 3.65}, "N4": {"Vzz_1e21_V_per_m2": -4.32, "asymmetry": 0.19, "Vzz_axis": "along a", "isotope": "14N", "quadrupole_coupling_size_MHz": 2.14, "highest_NQR_line_MHz": 1.7}, "N5": {"Vzz_1e21_V_per_m2": -1.43, "asymmetry": 0.62, "Vzz_axis": "at 61° to its shortest bond (to O)", "isotope": "14N", "quadrupole_coupling_size_MHz": 0.706, "highest_NQR_line_MHz": 0.64}, "N6": {"Vzz_1e21_V_per_m2": 7.43, "asymmetry": 0.89, "Vzz_axis": "at 23° to its shortest bond (to N)", "isotope": "14N", "quadrupole_coupling_size_MHz": 3.67, "highest_NQR_line_MHz": 3.57}, "N7": {"Vzz_1e21_V_per_m2": -7.95, "asymmetry": 0.39, "Vzz_axis": "at 85° to the line to its nearest atom, an H", "isotope": "14N", "quadrupole_coupling_size_MHz": 3.93, "highest_NQR_line_MHz": 3.33}, "N8": {"Vzz_1e21_V_per_m2": -8.32, "asymmetry": 0.32, "Vzz_axis": "at 84° to the line to its nearest atom, an H", "isotope": "14N", "quadrupole_coupling_size_MHz": 4.11, "highest_NQR_line_MHz": 3.41}}}, "structure": {"cell": {"a": 5.876, "b": 7.514, "c": 8.205, "alpha": 79.47, "beta": 89.37, "gamma": 82.94}, "sites": [["C", "2i", 0.244, 0.0259, 0.3303], ["C", "2i", 0.2581, 0.5369, 0.8147], ["H", "2i", 0.2188, 0.2692, 0.8464], ["H", "2i", 0.2286, 0.3531, 0.0283], ["H", "2i", 0.2561, 0.4524, 0.5917], ["H", "2i", 0.2469, 0.6678, 0.012], ["H", "2i", 0.2891, 0.804, 0.8249], ["H", "2i", 0.2884, 0.6805, 0.5829], ["O", "2i", 0.2443, 1.0009, 0.0585], ["O", "2i", 0.2498, 0.0779, 0.7178], ["O", "2i", 0.2642, 0.7535, 0.246], ["N", "2i", 0.2103, 0.3789, 0.9033], ["N", "2i", 0.2278, 0.2492, 0.4537], ["N", "2i", 0.2284, 0.2064, 0.3041], ["N", "2i", 0.2438, 0.0901, 0.5624], ["N", "2i", 0.2511, 0.9203, 0.2022], ["N", "2i", 0.2546, 0.9461, 0.4895], ["N", "2i", 0.2826, 0.5546, 0.6517], ["N", "2i", 0.2832, 0.6762, 0.8903]], "relaxed_in": "r²SCAN+rVV10", "starting_structure": "a measured one from the Crystallography Open Database"}, "ground_state": {"method": "r²SCAN+rVV10", "program": "dft", "energy_above_hull_meV_per_atom": 398, "magnetic_order": "none"}, "notes_on_the_results": {"notes": ["By Löwdin's projections, N2's p orbital along the axis of Vzz holds 0.92 electrons, and the two across it 1.34 each on average; N3's p orbital along the axis of Vzz holds 1.53 electrons, and the two across it 1.10 each on average; N8's p orbital along the axis of Vzz holds 1.68 electrons, and the two across it 1.28 each on average. These counts move charge from anions to cations, so they compare only between sites with like neighbours, and to about 0.03 electron. In our tests such counts followed large changes of a gradient, but not always those of about 10%.", "Where the asymmetry is near 1, Vzz's sign and axis say little."]}, "run_times": {"this_property": ["r²SCAN+rVV10 single point with electric field gradients (38 atoms, 120 k-points): 18 s on 16 vCPUs (AMD EPYC).", "r²SCAN+rVV10 single point (38 atoms, 120 k-points): 24 s on 16 vCPUs (AMD EPYC).", "Together these used 11 vCPU-minutes."]}}